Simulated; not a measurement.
{"series": "CH3N(C)CH2CNC*, on the clean faces of conductors", "what_changes": "the face", "about": "These values are gathered from the members' own records, and the series may have further members that aren't given here. A pair of members is compared in the methods that have both. The methods disagree on it if two put it in opposite orders, each by more than any stated margin, and it's otherwise too close to tell if one is within that margin. Signs are counted likewise. A percentage is null where the mean size is within the margin. Agreement between methods doesn't show that they're right.", "quantities": [{"quantity": "the energy of 5 CH4(g) + 2 NH3(g) → CH3N(C)CH2CNC* + 10.5 H2(g), in eV", "methods_and_checks": ["Plane-wave PAW DFT. rev-vdW-DF2 made the structures and vibrations, from starts that learned potentials proposed, and r²SCAN+rVV10, optB88-vdW and RPBE are single points on those structures. optB88-vdW is close kin to rev-vdW-DF2, so their agreement shows little, and RPBE has no dispersion, so it binds large fragments too weakly. A star marks what is adsorbed. Each fragment is alone in its cell on a clean face, where a film that grows is crowded and rough. Energies are electronic, with no zero-point energy unless they say so. Against 9 binding energies of H, O and small molecules on Ru, Rh and Ir, derived from measurements, the mean absolute error was 0.33 eV (29% of the mean size) in rev-vdW-DF2, 0.49 (43%) in r²SCAN+rVV10, 0.33 (29%) in optB88-vdW and 0.29 (25%) in RPBE. In rev-vdW-DF2, all of them were too strong. RPBE's error is mostly that of NH₃ and two alkanes, which it binds too weakly or not at all. In rev-vdW-DF2, 7 differences between them of over 0.2 eV (0.61 on average) were 25% off, and 100% had the right sign. So rev-vdW-DF2 missed our pass mark (0.2 eV and 25%, with differences under 50% off and 85% right in sign). Trends between faces are barely tested. No measured case had a halogen, a precursor or a large ligand, or was on Mo or a compound."], "members": [{"member": "Co(0001)", "note": "It changes the cell's moment by -4.5 μB in rev-vdW-DF2, but by -2.3 in r²SCAN+rVV10, so their magnetic states may differ.", "rev-vdW-DF2": 6.67, "r²SCAN+rVV10": 8.19, "optB88-vdW": 6.72, "RPBE": 9.26}, {"member": "Ni(111)", "rev-vdW-DF2": 6.72, "r²SCAN+rVV10": 7.75, "optB88-vdW": 6.75, "RPBE": 9.21}], "agreement": {"margin": 0.05, "all methods but RPBE": {"on_each_member's_sign": {"agree": 2, "disagree": 0}, "on_each_pair's_order": {"agree": 0, "disagree": 0, "too_close_to_tell": 1}}, "all methods": {"on_each_member's_sign": {"agree": 2, "disagree": 0}, "on_each_pair's_order": {"agree": 0, "disagree": 0, "too_close_to_tell": 1}}, "r²SCAN+rVV10 against rev-vdW-DF2": {"on_each_member's_sign": {"agree": 2, "disagree": 0}, "on_each_pair's_order": {"agree": 0, "disagree": 0, "too_close_to_tell": 1}, "mean_difference": 1.27, "mean_absolute_difference_as_percent_of_the_mean_size": 19.0, "mean_absolute_difference_in_changes_between_members_as_percent_of_their_mean_size": null}, "optB88-vdW against rev-vdW-DF2": {"on_each_member's_sign": {"agree": 2, "disagree": 0}, "on_each_pair's_order": {"agree": 0, "disagree": 0, "too_close_to_tell": 1}, "mean_difference": 0.04, "mean_absolute_difference_as_percent_of_the_mean_size": 0.6, "mean_absolute_difference_in_changes_between_members_as_percent_of_their_mean_size": null}, "RPBE against rev-vdW-DF2": {"on_each_member's_sign": {"agree": 2, "disagree": 0}, "on_each_pair's_order": {"agree": 0, "disagree": 0, "too_close_to_tell": 1}, "mean_difference": 2.54, "mean_absolute_difference_as_percent_of_the_mean_size": 37.9, "mean_absolute_difference_in_changes_between_members_as_percent_of_their_mean_size": null}}}]}